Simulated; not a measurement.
{"formula": "CeAcUS6", "space_group": "P-31c", "property": "orbital make-up of the electronic states", "method": {"name": "r²SCAN+rVV10, with Löwdin's projections of the states", "program": "our DFT code", "known_error": "In our tests on 61 crystals, our DFT code and VASP agreed within 0.05 eV on a centre and 1 point on a share nine times in ten, but another choice of orbitals often changes a share by 10 to 60% of itself, and typically moves a centre by 0.1 eV, or by 0.3 for an early metal's d and 0.7 for a metal's p."}, "notes": ["Our DFT code projects the states on free atoms' orbitals, made orthogonal by Löwdin's method, and our own script averages over energy, so counts and shares are approximate.", "A shell's centre is the mean energy of the middle 80% of its filled states, over all its element's atoms, and its marks are the means around their 10% and 90% points. Its count includes its share of the bonds, so a formally empty shell has one too.", "In reality the 5f states of U are much changed by spin–orbit coupling and by correlation, which are left out, so their figures are only a rough guide.", "The shares of the highest filled and the lowest empty state are means over any states that are degenerate with them. Those within 0.3 eV can differ, since a flatter band nearby can outweigh that state.", "The rest of the states lies in shells that aren't named, such as most elements' outer s, or in no orbital, as between the atoms. Most metals' empty p shells aren't projected on, so their neighbours' counts and shares take in part of that weight.", "The d shells of Ce, Ac and U are wide enough to take in part of the neighbours' states, so their weight in the filled states can be too high.", "The f shell of Ac is empty in the free atom, so its count is mixed in from other states, and its weight in the filled states depends much on the projection.", "These states are calculated without spin–orbit coupling, which would split Ce 4f.", "The remaining notes are on the crystal's structure and ground state.", "r²SCAN leaves the 4f electron of trivalent Ce at the Fermi level, which can make an insulator a metal. A partly filled 4f shell has several states in r²SCAN, and a calculation can end in one that is up to 0.1 eV per atom above the lowest.", "A partly filled 5f shell has several states in r²SCAN, and a calculation can end in one that is up to 0.1 eV per atom above the lowest, with another gap and another ranking of the magnetic orders.", "The ground state's moments on uranium are the spins alone, without the orbital moments that spin–orbit coupling brings. The real moments on uranium, and their order, may be quite different, or they may vanish.", "r²SCAN puts the filled 5f levels of uranium too high and the empty ones too low, so the real gap may be much wider than r²SCAN's.", "With spin–orbit coupling a gap in r²SCAN+rVV10 is usually too narrow, so it needn't be nearer the real one than the gap without.", "r²SCAN+rVV10 can choose the wrong magnetic order, or give one to a crystal that really has none."], "caution": "The crystal's structure or ground state is in some doubt; see the notes after the results.", "values": {"filled_shells": {"Ce 5d": {"electrons_per_atom": 2.1, "centre_eV": null, "lower_mark_eV": null, "upper_mark_eV": -1.4}, "Ce 4f": {"electrons_per_atom": 1.0, "centre_eV": -1.24, "lower_mark_eV": -2.3, "upper_mark_eV": -0.7}, "Ac 6d": {"electrons_per_atom": 1.6, "centre_eV": null, "lower_mark_eV": null, "upper_mark_eV": -1.4}, "Ac 5f": {"electrons_per_atom": 0.5, "centre_eV": -2.77, "lower_mark_eV": -11.1, "upper_mark_eV": -1.0}, "U 6d": {"electrons_per_atom": 2.6, "centre_eV": null, "lower_mark_eV": null, "upper_mark_eV": -1.7}, "U 5f": {"electrons_per_atom": 2.8, "centre_eV": -0.92, "lower_mark_eV": -2.2, "upper_mark_eV": 0.0}, "S 3p": {"electrons_per_atom": 4.4, "centre_eV": -1.95, "lower_mark_eV": -3.2, "upper_mark_eV": -0.9}}, "shares_within_0.3_eV_of_the_valence_band_top_percent": {"U 5f": 97, "S 3p": 2}, "shares_within_0.3_eV_of_the_conduction_band_bottom_percent": {"Ce 4f": 89, "U 5f": 6, "S 3p": 3, "U 6d": 1, "the rest": 1}, "shares_of_the_highest_filled_state_percent": {"U 5f": 91, "S 3p": 8, "the rest": 1}, "shares_of_the_lowest_empty_state_percent": {"Ce 4f": 99}, "other_spins_edge_below_the_valence_band_top_eV": 0.5, "other_spins_edge_above_the_conduction_band_bottom_eV": 0.01, "top_and_bottom_have_opposite_spins": true}, "structure": {"cell": {"a": 6.965, "c": 12.252}, "sites": [["Ce", "2c", "1/3", "2/3", 0.25], ["Ac", "2b", 0, 0, 0], ["U", "2d", "2/3", "1/3", 0.25], ["S", "12i", 0.0111, 0.3706, 0.6303]], "relaxed_in": "r²SCAN+rVV10", "starting_structure": "a calculated one from the Alexandria database"}, "ground_state": {"method": "r²SCAN+rVV10", "program": "our DFT code", "energy_above_hull_meV_per_atom": 145, "magnetic_order": "ferromagnetic", "kind_of_order_is_decided_in_this_method": false}, "notes_on_the_results": {"notes": ["Part of Ce 5d lies far down, among the s bands, which pull its lower mark down to −11.6 eV, and can pull its centre too, which comes out at −3.56 eV, so neither is given as a value.", "Part of Ac 6d lies far down, among the s bands, which pull its lower mark down to −11.6 eV, and can pull its centre too, which comes out at −3.88 eV, so neither is given as a value.", "Part of U 6d lies far down, among the s bands, which pull its lower mark down to −11.8 eV, and can pull its centre too, which comes out at −4.27 eV, so neither is given as a value.", "Energies are from the valence-band top, and states are counted down to −12 eV, or −17 for Ce 5d, Ac 6d, U 6d and S 3p. A shell may have gaps between its marks, so its centre is a mean and needn't be a level. Weight in a distant band can pull a mark far out, and the centre too.", "The remaining notes are on the crystal's structure and ground state.", "The magnetic order is undecided, since the lowest states are too close to rank with confidence.", "Its Ce comes out tetravalent, with no moment, which is doubtful in a compound without N, O, F or Cl: in our tests Ce was trivalent in all 30 such compounds that had a gap and a measured structure, though most of their formulas ask for that. So the real crystal, if it exists, may have moments on Ce, and then a narrower gap or none, whatever the method's usual error."]}, "run_times": {"this_property": ["Our DFT code, r²SCAN+rVV10 single point with density of states (18 atoms, 75 k-points, 405-point k-mesh for the density of states, spin-polarised): 90 s on 16 vCPUs (AMD EPYC)."]}}